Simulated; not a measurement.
{"formula": "AgInGa", "space_group": "Pmmm", "property": "Bader charges", "method": {"name": "r²SCAN, with Bader's analysis of the density", "program": "our DFT code", "known_error": "In our tests on over 100 crystals, our DFT code's and VASP's mean charges of an element differed by 0.01 e in the median, and by about 0.3 e at most, in perchlorates, where our DFT code's match a calculation with all the electrons."}, "notes": ["A Bader charge is not an oxidation state: in a salt it's usually smaller, and in an alloy it also counts how the atoms share the space.", "Our own script averages the atoms' charges, and gives any maximum of the density on a bond between two like atoms of a non-metal or metalloid to those atoms.", "Electrons between the atoms, as in an electride, count as an atom's unless the density has a maximum there."], "caution": "The crystal's structure or ground state is in some doubt; see the notes after the results.", "structure": {"cell": {"a": 3.024, "b": 6.314, "c": 6.509}, "sites": [["Ag", "2q", 0, 0, 0.2804], ["In", "2o", 0.5, 0.2747, 0], ["Ga", "2p", 0.5, 0.2989, 0.5]], "relaxed_in": "r²SCAN", "starting_structure": "a calculated one from the Alexandria database"}, "values": {"mean_charges_e": {"Ag": -0.33, "In": 0.21, "Ga": 0.12}, "mean_basin_volumes_Å3": {"Ag": 19.1, "In": 23.2, "Ga": 19.8}}, "ground_state": {"method": "r²SCAN", "program": "our DFT code", "energy_above_hull_meV_per_atom": 63, "magnetic_order": "none"}, "notes_on_the_results": {"notes": ["The remaining notes are on the crystal's structure and ground state.", "The crystal's relaxation moved far from the starting structure.", "The crystal's relaxation began in space group P2/m with 6 atoms in the primitive cell, and ended within 0.03 Å of the higher symmetry of space group Pmmm."]}, "run_times": {"this_property": ["Our DFT code, r²SCAN single point with Bader charges (6 atoms, 720 k-points): 33 s on 4 vCPUs (AMD EPYC)."]}}